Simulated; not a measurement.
{"formula": "Ti6Pt5Cu", "space_group": "C2/m", "property": "Bader charges", "method": {"name": "r²SCAN, with Bader's analysis of the density", "program": "our DFT code", "known_error": "In our tests on over 100 crystals, our DFT code's and VASP's mean charges of an element differed by 0.01 e in the median, and by about 0.3 e at most, in perchlorates, where our DFT code's match a calculation with all the electrons."}, "notes": ["Sites are numbered by element in the order of the structure's list, and are given only where an element's atoms differ by 0.05 e or more.", "A Bader charge is not an oxidation state: in a salt it's usually smaller, and in an alloy it also counts how the atoms share the space.", "Our own script averages the atoms' charges, and gives any maximum of the density on a bond between two like atoms of a non-metal or metalloid to those atoms.", "Electrons between the atoms, as in an electride, count as an atom's unless the density has a maximum there.", "The values leave out spin–orbit coupling.", "The remaining notes are on the crystal's structure and ground state.", "r²SCAN can give a metal moments that are too large, or that the real one lacks, and can choose the wrong order."], "structure": {"cell": {"a": 13.622, "b": 5.615, "c": 4.771, "beta": 91.41}, "sites": [["Ti", "4g", 0, 0.2508, 0], ["Ti", "8j", 0.1673, 0.2504, 0.6628], ["Pt", "2c", 0, 0, 0.5], ["Pt", "4i", 0.1656, 0, 0.1651], ["Pt", "4i", 0.3371, 0, 0.8358], ["Cu", "2d", 0, 0.5, 0.5]], "relaxed_in": "r²SCAN", "starting_structure": "a calculated one from the Alexandria database"}, "values": {"mean_charges_e": {"Ti": 1.36, "Pt": -1.52, "Cu": -0.57}, "charges_of_unlike_sites_e": {"Pt1": -1.6, "Pt2": -1.42, "Pt3": -1.58}, "mean_basin_volumes_Å3": {"Ti": 10.0, "Pt": 21.4, "Cu": 14.9}}, "ground_state": {"method": "r²SCAN", "program": "our DFT code", "energy_above_hull_meV_per_atom": 37, "magnetic_order": "antiferromagnetic"}, "run_times": {"this_property": ["Our DFT code, r²SCAN single point with Bader charges (24 atoms, 288 k-points, spin-polarised): 1.9 min on 16 vCPUs (AMD EPYC)."]}}